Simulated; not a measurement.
{"formula": "SrPdO3", "space_group": "Cmcm", "property": "lattice thermal conductivity", "of": {"temperature_K": 600}, "method": {"name": "the phonons' Boltzmann equation with three-phonon, four-phonon and isotope scattering, and wave-like tunnelling between branches, on forces from r²SCAN", "program": "The DFT code, phono3py 4.13 and FourPhonon 1.3, with our own scripts for the force constants", "known_error": "In our test of r²SCAN near 300 K on 44 crystals that are bonded in three dimensions, it lay typically 13% above single crystals' measured values and 50% above polycrystals', and one in ten was off by a factor of 2."}, "notes": ["The conductivity is a mean over directions, for the perfect lattice as it is at 0 K, whether or not that survives to this temperature.", "The force constants were fitted to the forces in 128 randomly displaced supercells, with Born charges found by perturbation theory with r²SCAN.", "The strongest bonds set the cubic forces' share, which says little of a loosely held atom.", "The carriers' medians are weighted by the heat that each mode carries, and that of the free path needn't be the product of the other two. These medians follow whichever modes still carry the heat, so more scattering can raise them.", "The carriers' speed along a direction is only its part that way, and the figures that name no direction are of the mean.", "Branches are counted from the lowest at each wavevector.", "The phonons' mesh has 1,050 wavevectors, and a listed mode's share of the heat is that of all its equivalent wavevectors together. The modes nearest Γ also stand for the longer waves that the mesh misses, so their shares, and those of the lowest frequencies, depend on the mesh.", "Tunnelling between branches is in the conductivity, and is left out of the shares of the heat and of the medians.", "The crystal is taken as perfectly ordered, and any mixing of its elements on one kind of site, as in a solid solution, would usually lower the conductivity, and greatly if their masses differ widely.", "An element's sites are numbered in the order in which the structure lists them.", "Wavevectors q are in the reciprocal axes of the conventional cell."], "caution": "The crystal's structure or ground state is in some doubt; see the notes after the results.", "structure": {"cell": {"a": 3.167, "b": 10.214, "c": 7.582}, "sites": [["Sr", "4c", 0, 0.2497, 0.25], ["Pd", "4a", 0, 0, 0], ["O", "4c", 0, 0.9318, 0.25], ["O", "8f", 0, 0.3771, 0.5431]], "relaxed_in": "r²SCAN", "starting_structure": "a calculated one from the Open Quantum Materials Database"}, "values": {"conductivity_W_per_m_K": 12, "conductivity_by_axis_W_per_m_K": {"a": 18, "b": 6.5, "c": 10}, "isotopically_pure_conductivity_W_per_m_K": 12, "conductivity_in_100_nm_grains_W_per_m_K": 8.7, "conductivity_by_axis_within_one_100_nm_grain_W_per_m_K": {"a": 14, "b": 4.3, "c": 7.3}, "frequency_below_which_heat_is_carried_in_100_nm_grains_cm-1": {"50%": 133, "90%": 362}, "percent_of_heat_by_the_lowest_three_branches_in_100_nm_grains": 42, "lattice_thermal_diffusivity_mm2_per_s": 3.7, "isochoric_heat_capacity_MJ_per_m3_K": 3.16, "heat_carriers": {"median_free_path_nm": 18, "median_speed_km_per_s": 3.2, "median_lifetime_ps": 5.8, "percent_of_heat_capacity_that_carries_half_the_heat": 2.8}, "heat_carriers_along_the_best_direction": {"median_speed_km_per_s": 2.6, "median_lifetime_ps": 4.6, "percent_of_heat_capacity_that_carries_half_the_heat": 3.6}, "heat_carriers_along_the_worst_direction": {"median_speed_km_per_s": 2.5, "median_lifetime_ps": 9.7, "percent_of_heat_capacity_that_carries_half_the_heat": 0.42}, "frequency_below_which_heat_is_carried_cm-1": {"50%": 105, "90%": 269}, "percent_of_heat_by_frequency_cm-1": {"0 to 50": 20, "50 to 100": 27, "100 to 150": 19, "150 to 200": 13, "200 to 250": 9, "250 to 300": 3, "300 to 350": 1, "350 to 400": 1, "400 to 450": 1, "450 to 500": 3, "over 500": 2}, "percent_of_heat_by_branch": {"1": 18, "2": 16, "3": 19, "4": 5, "5": 6, "6": 3, "7 to 30": 33}, "modes_that_carry_the_most_heat": [{"branch": 3, "at": "q = (0, 1/5, 0)", "equivalent_wavevectors": 2, "frequency_cm-1": 36, "speed_km_per_s": 5.5, "lifetime_ps": 62, "percent_of_heat": 2.0}, {"branch": 3, "at": "q = (1/15, 0, 0)", "equivalent_wavevectors": 2, "frequency_cm-1": 48, "speed_km_per_s": 6.7, "lifetime_ps": 33, "percent_of_heat": 1.8}, {"branch": 3, "at": "q = (0, 0, 1/7)", "equivalent_wavevectors": 2, "frequency_cm-1": 43, "speed_km_per_s": 6.7, "lifetime_ps": 34, "percent_of_heat": 1.5}, {"branch": 2, "at": "q = (1/15, 1/5, 0)", "equivalent_wavevectors": 4, "frequency_cm-1": 33, "speed_km_per_s": 3.5, "lifetime_ps": 63, "percent_of_heat": 1.5}, {"branch": 3, "at": "q = (1/15, 1/5, 1/7)", "equivalent_wavevectors": 8, "frequency_cm-1": 71, "speed_km_per_s": 5.9, "lifetime_ps": 11, "percent_of_heat": 1.3}, {"branch": 3, "at": "q = (1/15, 0, 1/7)", "equivalent_wavevectors": 4, "frequency_cm-1": 58, "speed_km_per_s": 6.0, "lifetime_ps": 18, "percent_of_heat": 1.3}, {"branch": 1, "at": "q = (0, 1/5, 1/7)", "equivalent_wavevectors": 4, "frequency_cm-1": 27, "speed_km_per_s": 2.9, "lifetime_ps": 76, "percent_of_heat": 1.2}, {"branch": 1, "at": "q = (1/15, 1/5, 1/7)", "equivalent_wavevectors": 8, "frequency_cm-1": 34, "speed_km_per_s": 3.1, "lifetime_ps": 34, "percent_of_heat": 1.1}], "heat_capacity_weighted_anharmonic_linewidth_percent_of_frequency": 1.5, "cubic_forces_at_classical_thermal_displacements_percent_of_harmonic": 20, "four_phonon_percent_of_heat_carrying_phonons_scattering": 9, "tunnelling_percent_of_conductivity": 3}, "ground_state": {"method": "r²SCAN", "program": "dft", "energy_above_hull_meV_per_atom": 23, "magnetic_order": "none"}, "notes_on_the_results": {"notes": ["The conductivity would be 13% higher without four-phonon scattering, and 4% lower in the relaxation-time approximation.", "Our own correction for the longest sound waves, which phono3py's mesh samples poorly, gives 8% of the conductivity.", "The grains' walls are taken to scatter every phonon. The conductivity in grains includes 0.30 W/(m K) of tunnelling, which was calculated again with the walls' scattering added to the modes' widths. The values by axis within one grain include tunnelling.", "By the fitted force constants, the lowest optical mode at Γ is 108 cm⁻¹, moving the atoms mostly along a, with 91% of its kinetic energy on Sr; and the lowest mode of the waves that double the cell, at q = (0, 0, 1/2), is 66 cm⁻¹, moving the atoms mostly along a, with 46% of its kinetic energy on Sr, 35% on Pd and 19% on O (11% on O2). A mode can be low because its atoms are heavy, so these shares needn't show which atom is held most loosely.", "A separate calculation of its harmonic spectrum, by frozen waves, found no imaginary mode at its own wavevectors.", "The remaining notes are on the crystal's structure and ground state.", "Another structure of this formula, one from OQMD in space group C222_1, lies 14 meV per atom below the crystal.", "In our tests on compounds of Rh, Ir, Pd, Pt or Au with oxygen or a halogen, so narrow a gap in r²SCAN was typically 45 to 65% narrower than HSE06's, which may itself be too wide."]}, "run_times": {"this_property": ["Drawing of randomly displaced supercells: 2 s on 4 vCPUs (Intel Xeon).", "r²SCAN single point, 66 runs: from 5 s (50 atoms, 12 k-points) to 26 s (50 atoms, 36 k-points) on 16 vCPUs, summing to 13 min.", "r²SCAN single point, 66 runs: from 11 s (30 atoms, 12 k-points) to 40 s (30 atoms, 24 k-points) on 4 vCPUs (Intel Xeon), summing to 26 min.", "r²SCAN DFPT permittivity and Born charges with their ground state (10 atoms, 180 k-points, further k-points of its own for the field's response): 44 s on 16 vCPUs (Intel Xeon).", "phono3py and FourPhonon, phonon Boltzmann transport with three-phonon scattering and randomly sampled four-phonon processes, after a fit of force constants to given forces (10 atoms, 1,050 three-phonon q-points): 4.2 min on 16 vCPUs (Intel Xeon).", "Together these used 6.5 vCPU-hours."]}}